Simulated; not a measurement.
{"formula": "Ni(VO)2(PO4)2·4H2O", "space_group": "I4/m", "property": "infrared spectrum", "method": {"name": "r²SCAN+U (U = 2.4 eV on Ni and 1 eV on V), from the harmonic vibrations at Γ and the Born charges, with those charges from Berry phases, and with the electronic permittivity in HSE06", "program": "dft", "known_error": "In our tests of r²SCAN on 200 measured infrared and Raman lines of 41 crystals, half of the frequencies were within 1.6% and nine in ten within 7%, soft ones worst, but no intensity was compared with a measurement; none of those tests was on a magnet."}, "notes": ["In our tests HSE06's electronic permittivity was 5% below the measured one in MnO, and 7 to 25% below PBEsol+U's in four oxides.", "By symmetry, the optical modes are 10Ag + 9Bg + 10Eg, seen in Raman spectra alone; 10Au + 11Eu, seen in infrared spectra alone; and 7Bu, seen in neither.", "Only a few kinds of bond are examined in naming a mode's motion, so it may also stretch others.", "The lines are at their harmonic, transverse frequencies. Stability away from Γ wasn't calculated. Intensities are areas, averaged over directions and for a mole of the formula as it's written. A relative one has the largest as 100, and is null where symmetry forbids the line. Brackets give the direction of the field that is absorbed. Only the main shares of the kinetic energy are given.", "Harmonic stretches of bonds to H lie several per cent above the real ones.", "The remaining notes are on the crystal's structure and ground state.", "In our tests on oxides, the gap in r²SCAN with a U missed measured ones by 0.5 eV on average, and was about as often too wide as too narrow.", "r²SCAN+U can choose the wrong magnetic order, or give one to a crystal that really has none."], "caution": "The crystal's structure or ground state is in some doubt; see the notes after the results.", "values": {"infrared_active_lines": 21, "strongest_line_cm-1": 3518, "its_intensity_km_per_mol": 8645, "total_intensity_km_per_mol": 25061, "highest_polar_longitudinal_frequency_cm-1": 3604, "lines": [{"frequency_cm-1": 95, "symmetry": "Ag", "relative_intensity": null, "raman_active": true, "kinetic_energy": "O 95%"}, {"frequency_cm-1": 101, "symmetry": "Eu (⊥ c)", "relative_intensity": 0, "raman_active": false, "kinetic_energy": "O 44%, Ni 37%"}, {"frequency_cm-1": 117, "symmetry": "Eg", "relative_intensity": null, "raman_active": true, "kinetic_energy": "O 68%, V 29%"}, {"frequency_cm-1": 145, "symmetry": "Ag", "relative_intensity": null, "raman_active": true, "kinetic_energy": "O 96%"}, {"frequency_cm-1": 148, "symmetry": "Bg", "relative_intensity": null, "raman_active": true, "kinetic_energy": "O 65%, P 34%"}, {"frequency_cm-1": 194, "symmetry": "Eu (⊥ c)", "relative_intensity": 0, "raman_active": false, "kinetic_energy": "O 90%"}, {"frequency_cm-1": 194, "symmetry": "Au (∥ c)", "relative_intensity": 1, "raman_active": false, "kinetic_energy": "Ni 64%, O 20%"}, {"frequency_cm-1": 207, "symmetry": "Eg", "relative_intensity": null, "raman_active": true, "kinetic_energy": "O 65%, P 16%"}, {"frequency_cm-1": 214, "symmetry": "Ag", "relative_intensity": null, "raman_active": true, "kinetic_energy": "V 69%, O 31%"}, {"frequency_cm-1": 224, "symmetry": "Bu", "relative_intensity": null, "raman_active": false, "kinetic_energy": "O 82%, H 18%", "motion": "shifts H₂O groups"}, {"frequency_cm-1": 234, "symmetry": "Eg", "relative_intensity": null, "raman_active": true, "kinetic_energy": "O 88%"}, {"frequency_cm-1": 235, "symmetry": "Eu (⊥ c)", "relative_intensity": 0, "raman_active": false, "kinetic_energy": "O 77%, Ni 16%"}, {"frequency_cm-1": 236, "symmetry": "Bg", "relative_intensity": null, "raman_active": true, "kinetic_energy": "O 91%", "motion": "shifts H₂O groups"}, {"frequency_cm-1": 252, "symmetry": "Au (∥ c)", "relative_intensity": 3, "raman_active": false, "kinetic_energy": "O 68%, V 19%", "motion": "shifts H₂O groups"}, {"frequency_cm-1": 261, "symmetry": "Eg", "relative_intensity": null, "raman_active": true, "kinetic_energy": "O 76%"}, {"frequency_cm-1": 279, "symmetry": "Bu", "relative_intensity": null, "raman_active": false, "kinetic_energy": "O 97%"}, {"frequency_cm-1": 287, "symmetry": "Au (∥ c)", "relative_intensity": 1, "raman_active": false, "kinetic_energy": "O 33%, V 30%, Ni 20%"}, {"frequency_cm-1": 301, "symmetry": "Eu (⊥ c)", "relative_intensity": 3, "raman_active": false, "kinetic_energy": "O 86%"}, {"frequency_cm-1": 311, "symmetry": "Bg", "relative_intensity": null, "raman_active": true, "kinetic_energy": "O 91%", "motion": "shifts H₂O groups"}, {"frequency_cm-1": 366, "symmetry": "Au (∥ c)", "relative_intensity": 0, "raman_active": false, "kinetic_energy": "O 96%"}, {"frequency_cm-1": 380, "symmetry": "Ag", "relative_intensity": null, "raman_active": true, "kinetic_energy": "O 91%", "motion": "shifts H₂O groups"}, {"frequency_cm-1": 391, "symmetry": "Eu (⊥ c)", "relative_intensity": 12, "raman_active": false, "kinetic_energy": "O 63%, Ni 26%", "motion": "shifts H₂O groups"}, {"frequency_cm-1": 424, "symmetry": "Eg", "relative_intensity": null, "raman_active": true, "kinetic_energy": "O 63%, V 33%"}, {"frequency_cm-1": 439, "symmetry": "Eu (⊥ c)", "relative_intensity": 25, "raman_active": false, "kinetic_energy": "O 58%, V 35%"}, {"frequency_cm-1": 450, "symmetry": "Bg", "relative_intensity": null, "raman_active": true, "kinetic_energy": "O 98%"}, {"frequency_cm-1": 500, "symmetry": "Bu", "relative_intensity": null, "raman_active": false, "kinetic_energy": "O 96%"}, {"frequency_cm-1": 511, "symmetry": "Eg", "relative_intensity": null, "raman_active": true, "kinetic_energy": "H 76%, O 17%", "motion": "turns H₂O groups"}, {"frequency_cm-1": 522, "symmetry": "Au (∥ c)", "relative_intensity": 14, "raman_active": false, "kinetic_energy": "H 87%", "motion": "turns H₂O groups"}, {"frequency_cm-1": 544, "symmetry": "Eu (⊥ c)", "relative_intensity": 2, "raman_active": false, "kinetic_energy": "O 58%, P 32%"}, {"frequency_cm-1": 555, "symmetry": "Ag", "relative_intensity": null, "raman_active": true, "kinetic_energy": "O 94%"}, {"frequency_cm-1": 575, "symmetry": "Bu", "relative_intensity": null, "raman_active": false, "kinetic_energy": "H 85%, O 15%", "motion": "turns H₂O groups"}, {"frequency_cm-1": 577, "symmetry": "Eg", "relative_intensity": null, "raman_active": true, "kinetic_energy": "O 56%, P 17%"}, {"frequency_cm-1": 633, "symmetry": "Bg", "relative_intensity": null, "raman_active": true, "kinetic_energy": "O 74%, P 18%"}, {"frequency_cm-1": 669, "symmetry": "Au (∥ c)", "relative_intensity": 4, "raman_active": false, "kinetic_energy": "O 75%, P 21%"}, {"frequency_cm-1": 769, "symmetry": "Eu (⊥ c)", "relative_intensity": 6, "raman_active": false, "kinetic_energy": "H 91%", "motion": "turns H₂O groups"}, {"frequency_cm-1": 789, "symmetry": "Bg", "relative_intensity": null, "raman_active": true, "kinetic_energy": "H 86%", "motion": "turns H₂O groups"}, {"frequency_cm-1": 843, "symmetry": "Ag", "relative_intensity": null, "raman_active": true, "kinetic_energy": "H 92%", "motion": "turns H₂O groups"}, {"frequency_cm-1": 856, "symmetry": "Bu", "relative_intensity": null, "raman_active": false, "kinetic_energy": "H 96%", "motion": "turns H₂O groups"}, {"frequency_cm-1": 867, "symmetry": "Eg", "relative_intensity": null, "raman_active": true, "kinetic_energy": "H 95%", "motion": "turns H₂O groups"}, {"frequency_cm-1": 897, "symmetry": "Au (∥ c)", "relative_intensity": 0, "raman_active": false, "kinetic_energy": "H 84%", "motion": "turns H₂O groups"}, {"frequency_cm-1": 974, "symmetry": "Bu", "relative_intensity": null, "raman_active": false, "kinetic_energy": "O 98%", "motion": "stretches P–O"}, {"frequency_cm-1": 989, "symmetry": "Ag", "relative_intensity": null, "raman_active": true, "kinetic_energy": "O 96%", "motion": "stretches P–O"}, {"frequency_cm-1": 1000, "symmetry": "Bg", "relative_intensity": null, "raman_active": true, "kinetic_energy": "O 59%, P 41%", "motion": "stretches P–O"}, {"frequency_cm-1": 1007, "symmetry": "Eu (⊥ c)", "relative_intensity": 74, "raman_active": false, "kinetic_energy": "O 58%, P 40%", "motion": "stretches P–O"}, {"frequency_cm-1": 1010, "symmetry": "Au (∥ c)", "relative_intensity": 2, "raman_active": false, "kinetic_energy": "O 68%, V 17%", "motion": "stretches V–O"}, {"frequency_cm-1": 1011, "symmetry": "Eg", "relative_intensity": null, "raman_active": true, "kinetic_energy": "O 56%, P 41%", "motion": "stretches P–O"}, {"frequency_cm-1": 1032, "symmetry": "Ag", "relative_intensity": null, "raman_active": true, "kinetic_energy": "O 78%, V 20%", "motion": "stretches V–O"}, {"frequency_cm-1": 1118, "symmetry": "Au (∥ c)", "relative_intensity": 11, "raman_active": false, "kinetic_energy": "O 64%, P 30%", "motion": "stretches P–O"}, {"frequency_cm-1": 1599, "symmetry": "Eu (⊥ c)", "relative_intensity": 3, "raman_active": false, "kinetic_energy": "H 94%", "motion": "bends H₂O groups"}, {"frequency_cm-1": 1612, "symmetry": "Bg", "relative_intensity": null, "raman_active": true, "kinetic_energy": "H 94%", "motion": "bends H₂O groups"}, {"frequency_cm-1": 1634, "symmetry": "Ag", "relative_intensity": null, "raman_active": true, "kinetic_energy": "H 93%", "motion": "bends H₂O groups"}, {"frequency_cm-1": 3462, "symmetry": "Bg", "relative_intensity": null, "raman_active": true, "kinetic_energy": "H 96%", "motion": "stretches O–H symmetrically"}, {"frequency_cm-1": 3467, "symmetry": "Eu (⊥ c)", "relative_intensity": 27, "raman_active": false, "kinetic_energy": "H 96%", "motion": "stretches O–H symmetrically"}, {"frequency_cm-1": 3502, "symmetry": "Ag", "relative_intensity": null, "raman_active": true, "kinetic_energy": "H 96%", "motion": "stretches O–H symmetrically"}, {"frequency_cm-1": 3511, "symmetry": "Eg", "relative_intensity": null, "raman_active": true, "kinetic_energy": "H 92%", "motion": "stretches O–H antisymmetrically"}, {"frequency_cm-1": 3518, "symmetry": "Au (∥ c)", "relative_intensity": 100, "raman_active": false, "kinetic_energy": "H 92%", "motion": "stretches O–H antisymmetrically"}, {"frequency_cm-1": 3525, "symmetry": "Bu", "relative_intensity": null, "raman_active": false, "kinetic_energy": "H 92%", "motion": "stretches O–H antisymmetrically"}]}, "structure": {"cell": {"a": 6.242, "c": 13.286}, "sites": [["Ni", "2a", 0, 0, 0], ["V", "4e", 0, 0, 0.2758], ["H", "16i", 0.1505, 0.3177, 0.4405], ["P", "4d", 0, 0.5, 0.25], ["O", "4e", 0, 0, 0.1551], ["O", "8h", 0.2005, 0.7407, 0], ["O", "16i", 0.0257, 0.3026, 0.3184]], "relaxed_in": "r²SCAN+U (U = 2.4 eV on Ni and 1 eV on V)", "starting_structure": "a calculated one from the Materials Project"}, "ground_state": {"method": "r²SCAN+U", "program": "dft", "energy_above_hull_meV_per_atom": 0, "magnetic_order": "ferromagnetic", "kind_of_order_is_decided_in_this_method": false}, "notes_on_the_results": {"notes": ["The Born charges, as means over directions and each element's atoms, are 2.07 for Ni, 3.38 for V, 0.62 for H, 3.67 for P and −1.51 for O. A line's dipole needn't follow from the mean Born charges, since their principal values run from 2.35 to 3.89 for V, from 0.30 to 1.21 for H, from 1.98 to 4.51 for P and from −3.13 to −0.67 for O.", "The remaining notes are on the crystal's structure and ground state.", "The magnetic order is undecided, since the lowest states are too close to rank with confidence.", "The gap depends on the order: in r²SCAN+U and on the same k-points, another state, with opposed spins and no net moment, has a gap that is 0.20 eV wider."]}, "run_times": {"this_property": ["r²SCAN+U finite-difference Γ-point phonons with their ground state (27 atoms, 75 k-points, spin-polarised): 6.9 min on 16 vCPUs (AMD EPYC).", "r²SCAN+U single point with Berry-phase polarisation, 27 runs (27 atoms, 5×5×5 k-mesh, spin-polarised): 14 to 41 s each on 16 vCPUs, summing to 13 min.", "HSE06 single point (27 atoms, 16 k-points, spin-polarised): 86 s on 16 vCPUs (AMD EPYC).", "HSE06 DFPT permittivity and Born charges with their ground state (27 atoms, 16 k-points, further k-points of its own for the field's response, spin-polarised): 2.6 min on 32 vCPUs (AMD EPYC).", "Together these used 7.2 vCPU-hours."]}}